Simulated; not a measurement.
{"formula": "RaSbO2At", "space_group": "Cmcm", "property": "Mössbauer parameters", "of": {"nucleus": "121Sb"}, "method": {"name": "r²SCAN+rVV10", "program": "dft", "known_error": "In our tests its isomer shifts missed 16 measured ones by 0.5 mm/s on average, and its quadrupole couplings missed 83 measured ones of various elements, three of them Sb's, by 10% in the median."}, "notes": ["The parameters are for atoms at rest. Velocities are for the γ ray of 37.13 keV. The coupling is eQVzz, for the ground level's tabulated quadrupole moment Q of −543 mb (Stone, IAEA, INDC(NDS)-0833, 2021).", "The isomer shift is against InSb, from the density at the nucleus by a straight line that is fitted to the measured shifts of 16 sites. In our tests that line put InSb itself at +0.47 mm/s, and not at zero. How well it ranks similar crystals hasn't been tested.", "Spin–orbit coupling is left out, which can move the gradients at and beside Sb and At. In our tests it moved some heavy elements' by next to nothing, and Bi's in Bi₂Se₃ by over half.", "The remaining notes are on the crystal's structure and ground state.", "Nearly all the compounds of At and Ra from which the hull is built are copies of like elements' compounds, so a missing competing phase is likelier than usual.", "Spin–orbit coupling, left out unless a result names it, is strong in At. In our r²SCAN tests it raised four astatides' formation energies by 0.2 eV per At atom, lowered KAtF₄'s by as much, and narrowed the astatides' gaps by up to 0.9 eV.", "The gap in r²SCAN+rVV10 is typically 20 to 30% too narrow, by our tests.", "With spin–orbit coupling a gap in r²SCAN+rVV10 is usually too narrow, so it needn't be nearer the real one than the gap without."], "structure": {"cell": {"a": 6.192, "b": 15.174, "c": 5.662}, "sites": [["Ra", "4c", 0, 0.1052, 0.25], ["Sb", "4c", 0, 0.4415, 0.25], ["O", "8e", 0.2928, 0, 0], ["At", "4c", 0, 0.7459, 0.25]], "relaxed_in": "r²SCAN+rVV10", "starting_structure": "a guess, made by putting other elements into another crystal's structure, with its cell estimated from like compounds, by learned potentials and a fit to DFT's volumes"}, "values": {"sites": {"Sb": {"isomer_shift_mm_per_s": -3.42, "quadrupole_coupling_mm_per_s": 11.34, "Vzz_1e21_V_per_m2": -25.9, "asymmetry": 0.33, "Vzz_axis": "along b"}}}, "ground_state": {"method": "r²SCAN+rVV10", "program": "dft", "energy_above_hull_meV_per_atom": 0, "magnetic_order": "none"}, "notes_on_the_results": {"notes": ["By Löwdin's projections, Sb's valence shell holds 1.63 s and 1.95 p electrons, of which the p orbital along the axis of Vzz holds 0.88 electrons, and the two across it 0.54 each on average. These counts move charge from anions to cations, so they compare only between sites with like neighbours, and to about 0.03 electron. In our tests such counts followed large changes of a gradient, but not always those of about 10%. In a few test crystals an s electron was worth about −19 mm/s of shift, and a p electron +1."]}, "run_times": {"this_property": ["r²SCAN+rVV10 single point with electric field gradients (10 atoms, 160 k-points): 43 s on 4 vCPUs (Intel Xeon).", "r²SCAN+rVV10 single point (10 atoms, 160 k-points): 67 s on 4 vCPUs (Intel Xeon).", "Together these used 7.3 vCPU-minutes."]}}